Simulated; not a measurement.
{"formula": "GdLuO3", "space_group": "Pnma", "property": "effective masses", "method": {"name": "r²SCAN without spin–orbit coupling or phonons, as the bare bands' conductivity masses, averaged over each edge's carriers at 300 K", "program": "The DFT code and BoltzTraP2 26.3.1", "known_error": "We have no test on magnets or on bands as narrow as its electrons', whose masses depend strongly on the functional, and whose real carriers often hop as small polarons."}, "notes": ["A carrier's mass is the harmonic mean over directions.", "The distance to the next band is the least at one k-point, among the states within 0.1 eV of the edge.", "Spin–orbit coupling on its heavy atoms can change the masses markedly.", "r²SCAN puts lutetium's filled 4f level too high, so it may form the valence top here or mix into it, where a real crystal's doesn't.", "The moments are held in their order, which a real crystal may have lost at 300 K. Another order, even of nearly the same energy, can halve or double a heavy mass.", "Values are capped at 50 mₑ. A heavier mass is only rough, and the interpolation's noise can make it far too light.", "Coordinates of k are in the reciprocal axes of the conventional cell.", "The remaining notes are on the crystal's structure and ground state.", "The gap in r²SCAN is typically 20 to 30% too narrow, by our tests.", "r²SCAN can choose the wrong magnetic order, or give one to a crystal that really has none."], "caution": "Some of these results are doubtful; see the notes after them.", "structure": {"cell": {"a": 5.905, "b": 8.263, "c": 5.632}, "sites": [["Gd", "4c", 0.0563, 0.25, 0.4805], ["Lu", "4a", 0, 0, 0], ["O", "4c", 0.4319, 0.25, 0.6406], ["O", "8d", 0.191, 0.5742, 0.6874]], "relaxed_in": "r²SCAN", "starting_structure": "a calculated one from the Materials Project"}, "values": {"electron_mass_mₑ": "over 50", "electron_masses_by_direction_mₑ": {"along c": 37, "along a": 49, "along b": "over 50"}, "electron_density_of_states_mass_mₑ": 28, "effective_density_of_conduction_states_at_300_K_per_cm3": 3.7e+21, "conduction_bottom_at": "zone-boundary point k = (0.5, 0.5, 0.5)", "distance_to_the_next_conduction_band_of_its_spin_eV": 0.0, "hole_mass_mₑ": 1.9, "hole_masses_by_direction_mₑ": {"along a": 1.6, "along b": 1.7, "along c": 2.6}, "hole_density_of_states_mass_mₑ": 1.9, "effective_density_of_valence_states_at_300_K_per_cm3": 6.8e+19, "valence_top_at": "Γ", "distance_to_the_next_valence_band_of_its_spin_eV": 0.0}, "ground_state": {"method": "r²SCAN", "program": "dft", "energy_above_hull_meV_per_atom": 46, "magnetic_order": "antiferromagnetic"}, "notes_on_the_results": {"notes": ["Electrons, whose edge lies at the zone-boundary point k = (0.5, 0.5, 0.5): 37.4 mₑ along c, 48.7 along a and 82 along b, with a harmonic mean of 50. Their density-of-states mass, with all bands and valleys, is 28.0 mₑ. Two bands of one spin meet at the edge.", "HSE06 puts the conduction bottom at Γ, so the electrons' masses may differ from these.", "The conduction bottom is probably gadolinium's empty 4f level, as it chiefly was in 161 of the 162 similar crystals with such heavy electrons whose edges we analysed. The electrons' masses then depend strongly on where that level falls, and in one repeat a second code's was nearly three times as heavy.", "The remaining notes are on the crystal's structure and ground state.", "Another structure of this formula, one built by analogy with a form of GdErO₃, in space group C2, lies 35 meV per atom below the crystal."]}, "run_times": {"this_property": ["r²SCAN single point with band energies, 9 runs (20 atoms, 150 k-points, spin-polarised): from 41 s (bands at 45 k-points) to 98 s (bands at 127 k-points) on 16 vCPUs (AMD EPYC), summing to 12 min.", "BoltzTraP2, band interpolation and Boltzmann transport (20 atoms, 40 bands, 518 irreducible k-points): 8 s on 4 vCPUs (AMD EPYC).", "Together these used 3.3 vCPU-hours."]}}